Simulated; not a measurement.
{"formula": "RbNa2RhH6", "space_group": "P-3m1", "property": "refractive index and optical absorption", "method": {"name": "r²SCAN by independent particles, moved to HSE06's gap, without excitons, local fields, phonons or spin–orbit coupling", "program": "dft", "known_error": "In our tests on 54 crystals with direct gaps over 1.2 eV, it missed the refractive index measured below the gap by 3% on average, while Abbe numbers were about a quarter too high, and absorption near the edge was often only half the measured."}, "notes": ["If this gap lies between the filled and the empty d levels of Rh, excitations within that shell can absorb light far below it.", "The onsets share the error of HSE06's gap. In our tests on 13 compounds of Ru, Rh or Os without moments, to which it gave under 2.3 eV, HSE06's gap was always wider than the measured one, by 0.35 eV on average.", "The remaining notes are on the crystal's structure and ground state.", "The gap in r²SCAN is typically 20 to 30% too narrow, by our tests."], "caution": "Some of these results are doubtful; see the notes after them.", "values": {"refractive_index_at_long_wavelengths": 1.7, "electronic_permittivity": 2.87, "refractive_index_at_589_nm": 1.75, "refractive_index_at_589_nm_by_polarisation": {"across c": 1.74, "along c": 1.76}, "birefringence_at_long_wavelengths": 0.025, "birefringence_at_589_nm": 0.023, "abbe_number": 18, "onset_of_direct_absorption_at_1_per_μm_eV": 3.66, "onset_above_band_gap_eV": 0.2, "onset_of_direct_absorption_at_10_per_μm_eV": 4.67, "direct_absorption_at_589_nm_per_μm": 0, "efficiency_of_an_ideal_solar_cell_0.5_μm_thick_by_direct_absorption_percent": 0.8}, "structure": {"cell": {"a": 5.302, "c": 6.966}, "sites": [["Rb", "1a", 0, 0, 0], ["Na", "2d", "1/3", "2/3", 0.4345], ["Rh", "1b", 0, 0, 0.5], ["H", "6i", 0.1447, 0.8553, 0.6434]], "relaxed_in": "r²SCAN", "starting_structure": "a calculated one from the Alexandria database"}, "ground_state": {"method": "r²SCAN", "program": "dft", "energy_above_hull_meV_per_atom": 41, "magnetic_order": "none"}, "notes_on_the_results": {"notes": ["Every transition is moved up by 0.60 eV, which makes the least direct gap 3.46 eV, as in HSE06. That is also its band gap.", "The transition across r²SCAN's least direct gap, at Γ, is forbidden or nearly so: its Kane energy 2|p|²/m is under 0.01 eV. The first transition at that point whose mean Kane energy is 1 eV or more lies 1.21 eV higher.", "Some polarisation reaches 1 per μm at 3.58 eV, and at 4.14 eV all of them do, a spread of 0.56 eV. By axis, it is first reached at 3.58 eV across c and 4.14 eV along c.", "Up to 10 eV, the mean ε₂, smoothed by 0.1 eV, has peaks of 4.5 at 5.2 eV, 4.4 at 6.6 eV and 1.8 at 8.0 eV.", "Spin–orbit coupling, which is left out, narrows the band gap by 0.10 eV, and may move the onsets by as much."]}, "run_times": {"this_property": ["HSE06 single point (10 atoms, 72 k-points): 8 s on 16 vCPUs (Intel Xeon).", "r²SCAN single point with independent-particle optics (10 atoms, 108 k-points, 65 bands, k·p interpolation between the k-points): 80 s on 4 vCPUs (Intel Xeon).", "r²SCAN single point with independent-particle optics (10 atoms, 108 k-points, 1 k-point for the optics, 23 empty bands): 11 s on 4 vCPUs (Intel Xeon).", "Together these used 8.2 vCPU-minutes."]}}